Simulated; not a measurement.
{"formula": "La2AgGaTe5", "space_group": "Cmc2_1", "property": "spin–orbit splittings at the band edges", "method": {"name": "r²SCAN with spin–orbit coupling", "program": "dft", "known_error": "In our tests on 11 semiconductors with no atom heavier than tellurium, r²SCAN's split-off energies were typically 5% under the measured ones (in Carrier and Wei, arXiv:cond-mat/0403409), while its gaps are usually too narrow, and its spin splittings have had only one test against measurement (Sakano et al., arXiv:1205.3005)."}, "notes": ["The bands, and so the gap, were made self-consistent with spin–orbit coupling, with no atom moved.", "Coordinates of k are in the reciprocal axes of the conventional cell.", "The remaining notes are on the crystal's structure and ground state.", "r²SCAN+rVV10 puts Cu's and Ag's filled d levels too high, so such a compound's gap is typically 0.6 to 1.1 eV too narrow, and can close."], "structure": {"cell": {"a": 4.332, "b": 19.731, "c": 12.774}, "sites": [["Ag", "4a", 0, 0.2228, 0], ["La", "4a", 0, 0.1185, 0.3383], ["La", "4a", 0, 0.1283, 0.7224], ["Ga", "4a", 0, 0.4282, 0.5674], ["Te", "4a", 0, 0.0415, 0.9557], ["Te", "4a", 0, 0.2879, 0.3511], ["Te", "4a", 0, 0.3132, 0.6675], ["Te", "4a", 0, 0.3638, 0.0272], ["Te", "4a", 0, 0.4982, 0.7433]], "relaxed_in": "r²SCAN+rVV10", "starting_structure": "a calculated one from the Alexandria database"}, "values": {"r²SCAN_gap_without_the_coupling_eV": 0.62, "r²SCAN_gap_with_the_coupling_eV": 0.55, "valence_top_at": "Γ", "conduction_bottom_at": "near k = (0.01, 0.99, 0)", "valence_spin_splitting_meV": 0, "valence_spin_splitting_coefficient_α_eV_Å": 0.13, "conduction_spin_splitting_meV": 33, "conduction_spin_splitting_coefficient_α_eV_Å": 0.83}, "ground_state": {"method": "r²SCAN+rVV10", "program": "dft", "energy_above_hull_meV_per_atom": 45, "magnetic_order": "none"}, "notes_on_the_results": {"notes": ["Without the coupling, neither edge is a threefold level that lies clear of the other bands, so no split-off energy is given.", "Spins at the valence edge: the band's two branches lie within 1 meV of each other. Near Γ they part by 2αk, with a linear coefficient α of 0.13 eV Å along [0 1 0], 0.09 along [1 0 0], and next to nothing at right angles to both. The spins circle round the point at right angles to k, in Rashba's pattern. Their component along any one axis makes up at most 74% of their squared length, with each direction of k weighted by its splitting squared. But the spin–orbit field that splits the branches keeps less to one axis than the spins do, since they follow it more fully along some axes than along others. The field's share, which is the largest α² over the sum of α² along α's three principal axes, is 70%, and counts as the overall share. Rashba's pattern makes up 94% of the spins' squared length, with the same weights.", "Spins at the conduction edge: the band's two branches lie 33 meV apart. The edge lies 0.021 Å⁻¹ from the zone-boundary point k = (0, 1, 0), where time reversal makes them meet, and 7.9 meV lower than the band there. Near that point they part by 2αk, with a linear coefficient α of 0.83 eV Å along [1 0 0], 0.15 along [0 1 0], and next to nothing at right angles to both. The spins keep mostly to one axis, along [0 1 0]. Their component along it makes up 97% of their squared length, with each direction of k weighted by its splitting squared. Rashba's pattern makes up 33% of the spins' squared length, with the same weights."]}, "run_times": {"this_property": ["r²SCAN single point, 2 runs (18 atoms): 19 s (20 k-points) and 55 s (80 k-points) on 4 vCPUs (AMD EPYC).", "r²SCAN single point with band energies, 2 runs (18 atoms, 80 k-points): 25 s (bands at 11 k-points) and 44 s (bands at 69 k-points) on 16 vCPUs (AMD EPYC).", "r²SCAN+SOC single point with band energies (18 atoms, 40 k-points, with a search for the band edges over many further k-points): 3.0 min on 16 vCPUs (AMD EPYC).", "Together these used 71 vCPU-minutes."]}}